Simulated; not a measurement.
{"formula": "SrLaMnO4", "space_group": "Cmcm", "property": "electric field gradients and quadrupole couplings", "method": {"name": "r²SCAN+U (U = 1.7 eV on Mn)", "program": "dft", "known_error": "In our tests on 74 crystals, none a known magnet or with a U, 83 quadrupole couplings lay typically 10% from the measured ones, but small ones can be far off, and in four salts with nearly degenerate d orbitals Fe's Mössbauer splittings were mostly 1.6 to 3 times too large."}, "notes": ["The gradients are for atoms at rest. Vzz is the tensor's principal value of largest size. A coupling is the size of eQVzz/h, for the isotope's tabulated quadrupole moment Q (Stone, IAEA, INDC(NDS)-0833, 2021). A site's number counts its element's sites in the structure's order.", "The gradients are those of the magnetic state, whose order, uneven filling of the orbitals or slight distortion can give a site a gradient or an asymmetry that the structure's symmetry forbids. Where it makes a site's atoms differ, the largest is given. An NQR line leaves out the hyperfine field of that order, which would split it.", "The remaining notes are on the crystal's structure and ground state.", "r²SCAN+U can choose the wrong magnetic order, or give one to a crystal that really has none."], "caution": "Some of these results are doubtful; see the notes after them.", "structure": {"cell": {"a": 5.419, "b": 12.848, "c": 5.433}, "sites": [["Sr", "4c", 0, 0.1055, 0.25], ["La", "4c", 0, 0.3909, 0.25], ["Mn", "4c", 0, 0.7534, 0.25], ["O", "4c", 0, 0.5732, 0.25], ["O", "4c", 0, 0.9154, 0.25], ["O", "8d", 0.25, 0.25, 0]], "relaxed_in": "r²SCAN+U (U = 1.7 eV on Mn)", "starting_structure": "a calculated one from the Alexandria database"}, "values": {"sites": {"Sr": {"Vzz_1e21_V_per_m2": -4.79, "asymmetry": 0.25, "isotope": "87Sr", "quadrupole_coupling_size_MHz": 35.3, "highest_NQR_line_MHz": 5.86}, "La": {"Vzz_1e21_V_per_m2": -13.8, "asymmetry": 0.23, "isotope": "139La", "quadrupole_coupling_size_MHz": 68.9, "highest_NQR_line_MHz": 14.7}, "Mn": {"Vzz_1e21_V_per_m2": 0.36, "asymmetry": 0.46, "Vzz_axis": "along b (towards a neighbouring O)", "isotope": "55Mn", "quadrupole_coupling_size_MHz": 2.9, "highest_NQR_line_MHz": 0.837}, "O1": {"Vzz_1e21_V_per_m2": 0.85, "asymmetry": 0.68, "isotope": "17O", "quadrupole_coupling_size_MHz": 0.525, "highest_NQR_line_MHz": 0.147}, "O2": {"Vzz_1e21_V_per_m2": -1.55, "asymmetry": 0.73, "isotope": "17O", "quadrupole_coupling_size_MHz": 0.96, "highest_NQR_line_MHz": 0.265}, "O3": {"Vzz_1e21_V_per_m2": 7.09, "asymmetry": 0.42, "isotope": "17O", "quadrupole_coupling_size_MHz": 4.39, "highest_NQR_line_MHz": 1.27}}}, "ground_state": {"method": "r²SCAN+U", "program": "dft", "energy_above_hull_meV_per_atom": 9, "magnetic_order": "ferromagnetic", "kind_of_order_is_decided_in_this_method": false}, "notes_on_the_results": {"notes": ["At Mn, a coarser mesh of k-points changes the gradient by 14%.", "By Löwdin's projections, Mn's d orbitals hold 5.09 electrons, and dxy + dx²−y² − (dxz + dyz)/2 − dz² is −0.23, with z along the axis of Vzz. These counts move charge from anions to cations, so they compare only between sites with like neighbours, and to about 0.03 electron. A positive imbalance makes Vzz more positive, but uneven p orbitals, which aren't counted, often outweigh it.", "At Sr, La, O1, O2 and O3, a coarser mesh of k-points may change the gradient by up to a quarter, or by 0.04 × 10²¹ V/m² where it is small.", "The remaining notes are on the crystal's structure and ground state.", "The crystal lies 9 meV per atom above another structure of this formula, one from our own calculations in space group Cmmm.", "The magnetic order is undecided, since the lowest states are too close to rank with confidence.", "The electrons with a U may settle in several states, and this is the lowest that a search found in this cell.", "The crystal comes out as a metal with its U, which suits insulators: a U favours moments, and an order of charges or orbitals that would open a gap can be missed."]}, "run_times": {"this_property": ["r²SCAN+U single point with electric field gradients, 2 runs (14 atoms, spin-polarised): 42 s (480 k-points) and 54 s (972 k-points) on 16 vCPUs (Intel Xeon).", "r²SCAN+U single point (14 atoms, 576 k-points, spin-polarised): 41 s on 16 vCPUs (Intel Xeon).", "Together these used 37 vCPU-minutes."]}}